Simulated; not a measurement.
{"formula": "C16H15F3N2S", "space_group": "P-1", "property": "Bader charges", "method": {"name": "r²SCAN+rVV10, with Bader's analysis of the density", "program": "our DFT code", "known_error": "In our tests on over 100 crystals, our DFT code's and VASP's mean charges of an element differed by 0.01 e in the median, and by about 0.3 e at most, in perchlorates, where our DFT code's match a calculation with all the electrons."}, "notes": ["Sites are numbered by element in the order of the structure's list, and are given only where an element's atoms differ by 0.05 e or more.", "A Bader charge is not an oxidation state: in a salt it's usually smaller, and in an alloy it also counts how the atoms share the space.", "Our own script averages the atoms' charges, and gives any maximum of the density on a bond between two like atoms of a non-metal or metalloid to those atoms.", "The remaining notes are on the crystal's structure and ground state.", "In a crystal of molecules, the gap in r²SCAN+rVV10 was typically 35 to 45% narrower than by G₀W₀ in our tests."], "caution": "The crystal's structure or ground state is in some doubt; see the notes after the results.", "structure": {"cell": {"a": 6.509, "b": 6.993, "c": 16.333, "alpha": 76.07, "beta": 82.63, "gamma": 94.58}, "sites": [["C", "2i", 0.0583, 0.2963, 0.2424], ["C", "2i", 0.0166, 0.6351, 0.8338], ["C", "2i", 0.0203, 0.8549, 0.1661], ["C", "2i", 0.0483, 0.8249, 0.2508], ["C", "2i", 0.0697, 0.7345, 0.6798], ["C", "2i", 0.2321, 0.6183, 0.4169], ["C", "2i", 0.2231, 0.5958, 0.8309], ["C", "2i", 0.1907, 0.9144, 0.1013], ["C", "2i", 0.2468, 0.8565, 0.2723], ["C", "2i", 0.2738, 0.8325, 0.3641], ["C", "2i", 0.3066, 0.531, 0.9134], ["C", "2i", 0.2776, 0.6966, 0.6775], ["C", "2i", 0.3538, 0.6234, 0.7539], ["C", "2i", 0.3893, 0.9441, 0.1218], ["C", "2i", 0.4168, 0.9158, 0.2069], ["C", "2i", 0.4217, 0.3236, 0.4303], ["H", "2i", 0.0851, 0.219, 0.6986], ["H", "2i", 0.1348, 0.167, 0.85], ["H", "2i", 0.0116, 0.7906, 0.6202], ["H", "2i", 0.0827, 0.3847, 0.1057], ["H", "2i", 0.0786, 0.5517, 0.4111], ["H", "2i", 0.1661, 0.9163, 0.3944], ["H", "2i", 0.2168, 0.2598, 0.2408], ["H", "2i", 0.2329, 0.6107, 0.4845], ["H", "2i", 0.1676, 0.9375, 0.0352], ["H", "2i", 0.4315, 0.892, 0.3685], ["H", "2i", 0.3797, 0.8868, 0.5593], ["H", "2i", 0.5102, 0.5838, 0.3427], ["H", "2i", 0.4285, 0.055, 0.7772], ["H", "2i", 0.5146, 0.5953, 0.7536], ["H", "2i", 0.477, 1.0082, 0.9282], ["N", "2i", 0.3926, 0.5057, 0.3879], ["N", "2i", 0.4076, 0.7551, 0.598], ["S", "2i", 0.2545, 0.1932, 0.5175], ["F", "2i", 0.2341, 0.3415, 0.956], ["F", "2i", 0.2494, 0.6437, 0.967], ["F", "2i", 0.5157, 0.5423, 0.9023]], "relaxed_in": "r²SCAN+rVV10", "starting_structure": "a measured one from the Crystallography Open Database"}, "values": {"mean_charges_e": {"C": 0.2, "H": 0.11, "N": -1.3, "S": -0.1, "F": -0.68}, "charges_of_unlike_sites_e": {"C1": 0.0, "C2": 0.0, "C3": -0.03, "C4": -0.04, "C5": -0.03, "C6": 0.37, "C7": 0.0, "C8": -0.02, "C9": -0.03, "C10": 0.01, "C11": 1.83, "C12": 0.37, "C13": -0.02, "C14": -0.03, "C15": -0.07, "C16": 0.84, "H1": 0.03, "H2": 0.04, "H3": 0.08, "H4": 0.1, "H5": 0.05, "H6": 0.04, "H7": 0.06, "H8": 0.05, "H9": 0.05, "H10": 0.02, "H11": 0.47, "H12": 0.43, "H13": 0.03, "H14": 0.08, "H15": 0.05, "N1": -1.27, "N2": -1.33}, "mean_basin_volumes_Å3": {"C": 10.0, "H": 6.1, "N": 13.0, "S": 30.6, "F": 15.4}}, "ground_state": {"method": "r²SCAN+rVV10", "program": "our DFT code", "energy_above_hull_meV_per_atom": 226, "magnetic_order": "none"}, "notes_on_the_results": {"notes": ["The remaining notes are on the crystal's structure and ground state.", "The crystal's relaxation moved far from the starting structure.", "Its volume ends 10% smaller and its cell's a ends 7% shorter than in the measured structure from which it began. The calculation leaves out thermal and zero-point expansion."]}, "run_times": {"this_property": ["Our DFT code, r²SCAN+rVV10 single point with Bader charges (74 atoms, 60 k-points): 36 s on 16 vCPUs (AMD EPYC)."]}}